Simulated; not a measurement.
{"formula": "Co2Rh3", "space_group": "C2/m", "property": "electric field gradients and quadrupole couplings", "method": {"name": "r²SCAN", "program": "dft", "known_error": "In our tests on 74 crystals, none a known magnet or with a U, 83 quadrupole couplings lay typically 10% from the measured ones, but small ones can be far off, and in four salts with nearly degenerate d orbitals Fe's Mössbauer splittings were mostly 1.6 to 3 times too large."}, "notes": ["The gradients are for atoms at rest. Vzz is the tensor's principal value of largest size. A coupling is the size of eQVzz/h, for the isotope's tabulated quadrupole moment Q (Stone, IAEA, INDC(NDS)-0833, 2021). A site's number counts its element's sites in the structure's order.", "The gradients are those of the magnetic state, whose order, uneven filling of the orbitals or slight distortion can give a site a gradient or an asymmetry that the structure's symmetry forbids. Where it makes a site's atoms differ, the largest is given. An NQR line leaves out the hyperfine field of that order, which would split it.", "The remaining notes are on the crystal's structure and ground state.", "r²SCAN puts the magnetic metals Cr, Fe and Co too low in energy beside many of their compounds, so one that has been made can seem unstable, most of all where that element is among its competing phases.", "r²SCAN can give a metal moments that are too large, or that the real one lacks, and can choose the wrong order."], "caution": "Some of these results are doubtful; see the notes after them.", "values": {"sites": {"Co": {"Vzz_1e21_V_per_m2": 1.68, "asymmetry": 0.04, "Vzz_axis": "at 47° to its shortest bond (to Co)", "isotope": "59Co", "quadrupole_coupling_size_MHz": 17.1, "highest_NQR_line_MHz": 3.66}, "Rh1": {"Vzz_1e21_V_per_m2": -3.57, "asymmetry": 0.24}, "Rh2": {"Vzz_1e21_V_per_m2": -1.24, "asymmetry": 0.58}}}, "structure": {"cell": {"a": 8.758, "b": 2.661, "c": 6.454, "beta": 121.26}, "sites": [["Co", "4i", 0.3917, 0, 0.5976], ["Rh", "2a", 0, 0, 0], ["Rh", "4i", 0.1897, 0, 0.7815]], "relaxed_in": "r²SCAN", "starting_structure": "a calculated one from the Alexandria database"}, "ground_state": {"method": "r²SCAN", "program": "dft", "energy_above_hull_meV_per_atom": 57, "magnetic_order": "ferromagnetic"}, "notes_on_the_results": {"notes": ["By Löwdin's projections, Co's d orbitals hold 7.61 electrons, and dxy + dx²−y² − (dxz + dyz)/2 − dz² is +0.08, with z along the axis of Vzz. These counts move charge from anions to cations, so they compare only between sites with like neighbours, and to about 0.03 electron. A positive imbalance makes Vzz more positive, but uneven p orbitals, which aren't counted, often outweigh it.", "At Rh1 and Rh2, a coarser mesh of k-points may change the gradient by up to a quarter, or by 0.04 × 10²¹ V/m² where it is small.", "The remaining notes are on the crystal's structure and ground state.", "The ground state leaves out spin–orbit coupling, which is strong on Rh, and can change or remove the moments, and with them the order and any gap."]}, "run_times": {"this_property": ["r²SCAN single point with electric field gradients, 2 runs (5 atoms, spin-polarised): 1.9 min (3,267 k-points) and 3.3 min (6,468 k-points) on 16 vCPUs (Intel Xeon).", "r²SCAN single point (5 atoms, 1,800 k-points, spin-polarised): 2.0 min on 16 vCPUs (Intel Xeon).", "Together these used 1.9 vCPU-hours."]}}